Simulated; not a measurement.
{"formula": "Mg8IrPd2", "space_group": "Immm", "property": "Mössbauer parameters", "of": {"nucleus": "193Ir"}, "method": {"name": "r²SCAN", "program": "dft", "known_error": "These runs use's own PAW data, which differ from the ground state's."}, "notes": ["Spin–orbit coupling is left out, which can move the gradients at and beside Ir. In our tests it moved some heavy elements' by next to nothing, and Bi's in Bi₂Se₃ by over half.", "The line was fitted to shifts from −2.26 to +0.26 mm/s, so one outside that range may be further off."], "values": {"sites": {"Ir": {"isomer_shift_mm_per_s": 0.36, "quadrupole_splitting_mm_per_s": -2.09, "Vzz_1e21_V_per_m2": -13.5, "asymmetry": 0.1, "Vzz_axis": "along b"}}}, "structure": {"cell": {"a": 4.385, "b": 7.273, "c": 12.434}, "sites": [["Mg", "4g", 0, 0.3042, 0], ["Mg", "4i", 0, 0, 0.1409], ["Mg", "8l", 0, 0.2212, 0.3462], ["Ir", "2b", 0, 0.5, 0.5], ["Pd", "4j", 0.5, 0, 0.3048]], "relaxed_in": "r²SCAN", "starting_structure": "a calculated one from the Alexandria database"}, "ground_state": {"method": "r²SCAN", "program": "dft", "energy_above_hull_meV_per_atom": 26, "magnetic_order": "none"}, "notes_on_the_results": {"notes": ["The parameters are for atoms at rest. Velocities are for the γ ray of 73 keV. The splitting has the sign of eQVzz, for the ground level's tabulated quadrupole moment Q of +751 mb (Stone, IAEA, INDC(NDS)-0833, 2021).", "By Löwdin's projections in the DFT code, Ir's d orbitals hold 8.76 electrons, and dxy + dx²−y² − (dxz + dyz)/2 − dz² is +0.03, with z along the axis of Vzz. These counts move charge from anions to cations, so they compare only between sites with like neighbours, and to about 0.03 electron. A positive imbalance makes Vzz more positive, but uneven p orbitals, which aren't counted, often outweigh it.", "The isomer shift is against Ir metal, from the density at the nucleus by a straight line that is fitted to the measured shifts of 7 sites. So few sites make the known error itself unsure, and five of them are complex ions, which we calculated in salts of our own choice.", "The remaining notes are on the crystal's structure and ground state.", "The crystal's relaxation began in space group C2/m with 11 atoms in the primitive cell, and ended within 0.03 Å of the higher symmetry of space group Immm."]}, "run_times": {"this_property": ["r²SCAN single point with electric field gradients (11 atoms, 1,125 k-points): 98 s on 4 vCPUs (Intel Xeon).", "r²SCAN single point with electric field gradients on a coarser k-mesh as a check (11 atoms, 480 k-points): 3.6 min on 4 vCPUs (Intel Xeon).", "r²SCAN single point (11 atoms, 480 k-points): 15 s on 16 vCPUs (AMD EPYC).", "Together these used 25 vCPU-minutes."]}}